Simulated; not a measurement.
{"formula": "RbLiCdS2", "space_group": "I-4m2", "property": "effective masses", "method": {"name": "r²SCAN+rVV10 without spin–orbit coupling or phonons, as the bare bands' conductivity masses, averaged over each edge's carriers at 300 K", "program": "The DFT code and BoltzTraP2 26.3.1", "known_error": "In our tests against HSE06 with spin–orbit coupling, r²SCAN's mean masses were 8% off for the electrons of 12 semiconductors and 13% off for the holes of nine, which were mostly too light."}, "notes": ["A carrier's mass is the harmonic mean over directions.", "The distance to the next band is the least at one k-point, among the states within 0.1 eV of the edge.", "The remaining notes are on the crystal's structure and ground state.", "The gap in r²SCAN+rVV10 is typically 20 to 30% too narrow, by our tests."], "structure": {"cell": {"a": 4.166, "c": 13.689}, "sites": [["Rb", "2a", 0, 0, 0], ["Li", "2c", 0, 0.5, 0.25], ["Cd", "2d", 0, 0.5, 0.75], ["S", "4e", 0, 0, 0.3556]], "relaxed_in": "r²SCAN+rVV10", "starting_structure": "a calculated one, made by putting other elements into a structure from the Materials Project or the Crystallography Open Database and relaxing it with the learned potential PET-OMat"}, "values": {"electron_mass_mₑ": 0.28, "electron_masses_by_direction_mₑ": {"in the ab plane": 0.27, "along c": 0.3}, "electron_density_of_states_mass_mₑ": 0.27, "effective_density_of_conduction_states_at_300_K_per_cm3": 3.6e+18, "conduction_bottom_at": "Γ", "distance_to_the_next_conduction_band_eV": 1.58, "hole_mass_mₑ": 1.2, "hole_masses_by_direction_mₑ": {"in the ab plane": 3.5, "along c": 0.51}, "hole_density_of_states_mass_mₑ": 1.9, "effective_density_of_valence_states_at_300_K_per_cm3": 6.7e+19, "valence_top_at": "Γ", "distance_to_the_next_valence_band_eV": 0.07}, "ground_state": {"method": "r²SCAN+rVV10", "program": "dft", "energy_above_hull_meV_per_atom": 0, "magnetic_order": "none"}, "run_times": {"this_property": ["r²SCAN+rVV10 single point with band energies, 4 runs (5 atoms, 72 k-points): from 5 s (bands at 48 k-points) to 11 s (bands at 188 k-points) on 4 vCPUs (Intel Xeon), summing to 29 s.", "r²SCAN+rVV10 single point with band energies, 2 runs (5 atoms, 72 k-points, bands at 320 k-points): 4 to 5 s each on 16 vCPUs (AMD EPYC).", "BoltzTraP2, band interpolation and Boltzmann transport (5 atoms, 4 bands, 425 irreducible k-points): 13 s on 4 vCPUs (AMD EPYC).", "Together these used 5.2 vCPU-minutes."]}}